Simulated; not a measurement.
{"material": "amorphous SiO₂/largely crystalline HfO₂ with an oxide layer of 75% P and 25% Nb", "family": "dipole layers between amorphous silica and largely crystalline hafnia", "design": {"dopant": "Nb", "codopant": "P", "share": 75}, "added_cations_1e14_per_cm2": {"Nb": 1.81, "P": 5.44}, "method": "Learned potentials made this structure. NEP89 quenched the two films, and PET-MAD relaxed them, and then, with every mass set to 25 u, melted the middle of the stack at 5000 K, held it at 3200 K for 4.5 ps, cooled it to 1400 K in 9 ps and then to 100 K, and relaxed it. r²SCAN at 500 eV (PAW, Γ point, dipole correction) then relaxed it for up to 12 steps, towards 0.12 eV/Å. Atoms tagged 0 stayed where the potentials put them, and those tagged 2 moved as one body. The undoped stacks' and crystalline oxides' values were calculated beforehand in the DFT code, with the same PAW files. A threshold shift is the vacuum step of a blank, which is the same stack with a layer of HfO₂, less this stack's. Each film's order is measured by the strongest Bragg peak of its outermost 12 cations, which is 1 in a perfect crystal. With only that many atoms, even a glass has a sizeable peak by chance. They are mostly atoms that are held during the melt, so either film can be less ordered nearer the layer. A cell counts only if a chain of bonds to oxygen joins the silica to the hafnia. By our own rule, a bond is within 1.25 times the sum of two covalent radii, or 3.1 Å for Ag, Cd, Hg, Tl, Pb, Bi and Po. This test wasn't applied to the blank's cells, or to those of the check against measurements. In trials with P alone, no chain of bonds joined the silica to the hafnia in 3 of 16 cells. The shift of such a cell is that of two separate faces with the oxide between them, and not of a bonded gate stack.", "check_against_measurements": "This method missed its check: for six elements, differences between mean shifts were 0.32 V off, where 0.25 was allowed and predicting no change gives 0.44. That supports a large change's direction, and not its size. The other quantities are unchecked. No measured shift was compared for Nb. No measured shift was compared for P.", "limits": "There is no silicon channel, gate metal or fixed charge, and the layer was put at the interface by hand. The potentials have no explicit long-range electrostatics. PET-MAD's energies favour large dipoles more than r²SCAN's do, so it probably exaggerates differences between layers. The slab's free faces can set its gap. The melt's height is fixed by an assumed volume for each oxide, which the added thickness mostly repeats.", "zero_of_the_shifts": "The blank only adds HfO₂ to HfO₂, which should shift nothing, yet its vacuum step lies 0.26 ± 0.05 V from that of the stack with no layer, for an unknown cause. So the zero of these shifts is unsure by about that much, and those from the blank were mostly more negative than the measured ones.", "threshold_shift_of_all_cells_V": {"mean": -0.595, "standard_error": 0.086, "cells": 114, "mean_from_the_stack_with_no_layer": -0.318}, "r2SCAN": {"vacuum_step_hafnia_less_silica_eV": 0.141, "slab_gap_eV": 2.476, "highest_filled_state_shares": {"O": 0.96, "Si": 0.0, "Hf": 0.04, "P": 0.0, "Nb": 0.0}, "lowest_empty_state_shares": {"O": 0.32, "Si": 0.0, "Hf": 0.04, "P": 0.01, "Nb": 0.63}, "threshold_shift_V": -1.685, "largest_force_left_eV_per_angstrom": 0.761, "dopants": {"Nb": {"effective_coordination_number": 4.02, "oxygen_bond_angstrom": 1.889, "share_of_its_oxygens_on_Si": 0.3, "share_of_its_oxygens_on_Hf": 0.3}, "P": {"effective_coordination_number": 3.92, "oxygen_bond_angstrom": 1.533, "share_of_its_oxygens_on_Si": 0.22, "share_of_its_oxygens_on_Hf": 0.61}}, "strongest_Bragg_peak_of_the_outermost": {"Hf": 1.0, "Si": 0.58}, "fewest_bonds_to_cut_to_part_the_films": 6, "Si_O_Si_bridges": 43, "oxygens_on_one_Si": 10, "O_O_bonds": 0}, "structure_from_the_learned_potentials": {"cell_angstrom": [10.5, 10.5, 30.0], "elements": "O Si Si Si O O O Si O O O O O O O Si O O Si Si O O Si O O Si O O Si O Si O Si O Si O O O Si O O O O O Si Si O O O Si O O O O Si O O Si O O O O O Si O Si O Si Si Si O O O O O Hf O Hf O O Hf Hf Hf Hf Hf O O O Hf O O O O Hf O Hf O O O O O O O O O O O O O Hf O Hf Hf O Hf Hf O O O O Hf Hf O O O Hf O O Hf O Hf Hf Hf O O O Hf O O O O Hf O O O O O P P O O O O O P O O O O P O O O O Nb O Nb O O O P P", "tags": "1110101001101010110001001000111010000111111011110110101010000101001110101111211111112121212222212212122212221221222111112111222111222211221221211111111111111111111111111111", "positions_angstrom": [[10.361, 1.987, 12.109], [6.368, 8.398, 10.263], [2.764, 10.28, 14.092], [6.634, 8.382, 7.35], [4.431, 6.907, 12.981], [3.826, 2.789, 8.665], [7.501, 8.868, 11.315], [9.465, 2.589, 8.118], [0.504, 2.255, 7.654], [7.68, 0.612, 12.657], [0.876, 5.318, 9.48], [0.215, 10.23, 7.612], [4.898, 8.708, 10.902], [9.564, 5.928, 5.931], [3.629, 9.372, 13.114], [0.152, 10.073, 5.976], [9.564, 1.83, 14.459], [7.011, 4.41, 11.332], [8.408, 1.641, 5.682], [4.251, 2.934, 7.126], [5.741, 6.997, 7.352], [0.473, 7.618, 13.368], [5.97, 5.375, 7.273], [7.142, 5.053, 6.21], [6.419, 6.798, 10.248], [5.689, 0.572, 5.944], [8.088, 7.968, 6.807], [10.138, 7.206, 8.241], [10.176, 1.471, 10.567], [1.43, 5.524, 12.022], [7.148, 5.385, 10.044], [8.391, 1.663, 7.316], [3.501, 3.212, 10.172], [6.766, 9.087, 8.793], [2.854, 0.858, 5.989], [1.548, 0.157, 5.317], [4.211, 0.313, 5.274], [1.012, 0.855, 9.853], [10.126, 6.351, 9.572], [10.402, 9.015, 18.812], [3.487, 4.868, 10.32], [2.445, 7.847, 11.466], [1.888, 3.165, 10.609], [4.683, 4.481, 6.826], [1.092, 7.108, 11.923], [4.04, 2.108, 12.907], [5.189, 1.098, 13.397], [9.495, 2.662, 9.725], [3.076, 2.492, 6.064], [7.393, 4.306, 12.915], [10.447, 7.34, 10.822], [6.43, 4.784, 8.709], [8.722, 5.654, 9.866], [9.149, 4.119, 7.722], [3.92, 8.169, 12.091], [2.651, 0.53, 7.599], [2.712, 1.285, 13.431], [9.586, 7.378, 6.708], [9.504, 0.503, 5.283], [8.792, 3.213, 5.283], [6.974, 1.133, 5.093], [4.266, 2.364, 11.316], [6.045, 9.573, 6.438], [6.741, 1.362, 13.749], [5.433, 1.809, 6.98], [8.686, 4.574, 6.228], [0.817, 3.511, 13.842], [8.438, 10.085, 11.706], [1.861, 4.799, 10.635], [1.196, 0.878, 8.233], [9.007, 0.36, 10.432], [10.424, 8.464, 5.811], [8.86, 1.66, 17.405], [1.521, 10.08, 20.739], [4.866, 7.667, 21.215], [10.298, 8.484, 20.768], [10.252, 1.202, 23.092], [0.285, 1.254, 20.368], [7.249, 8.913, 19.254], [3.568, 7.597, 18.819], [8.893, 0.376, 15.953], [2.488, 5.999, 17.766], [8.098, 2.73, 18.794], [7.32, 9.806, 21.007], [6.752, 4.981, 24.48], [9.29, 2.59, 20.291], [5.004, 8.933, 24.845], [3.418, 2.361, 19.032], [5.004, 7.565, 23.375], [4.738, 2.412, 21.218], [3.248, 3.73, 22.895], [6.752, 6.449, 23.086], [10.256, 3.73, 22.898], [10.252, 4.979, 24.483], [3.25, 1.201, 23.089], [2.632, 1.208, 17.579], [4.999, 3.684, 24.845], [1.505, 8.93, 24.846], [8.403, 8.068, 21.35], [10.251, 6.449, 23.09], [4.464, 0.141, 17.952], [1.504, 3.683, 24.857], [1.501, 0.872, 24.907], [8.502, 0.876, 24.906], [3.785, 3.518, 13.702], [8.499, 6.128, 24.904], [6.759, 3.728, 22.897], [5.003, 0.874, 24.899], [4.541, 5.044, 20.718], [5.003, 2.315, 23.374], [6.76, 8.978, 22.892], [3.127, 3.662, 20.656], [1.502, 7.564, 23.372], [1.501, 6.126, 24.904], [8.503, 7.566, 23.372], [4.07, 8.793, 17.045], [4.445, 5.116, 17.974], [7.121, 0.851, 15.194], [1.599, 7.605, 21.234], [4.925, 10.136, 20.693], [10.252, 10.226, 24.478], [3.167, 8.915, 20.824], [5.889, 7.864, 17.62], [4.015, 3.046, 16.492], [3.254, 6.45, 23.09], [6.755, 10.23, 24.476], [10.254, 8.979, 22.891], [7.051, 1.194, 19.762], [5.086, 1.273, 19.635], [9.228, 10.383, 20.832], [1.502, 2.317, 23.381], [8.504, 2.319, 23.379], [3.251, 10.226, 24.476], [8.507, 3.684, 24.856], [2.114, 4.912, 19.281], [7.203, 6.035, 19.739], [3.251, 4.979, 24.481], [6.756, 1.201, 23.087], [1.732, 1.978, 15.934], [5.004, 6.126, 24.907], [8.506, 8.933, 24.848], [5.22, 6.452, 19.719], [3.252, 8.978, 22.89], [6.095, 8.022, 14.966], [2.217, 9.578, 17.897], [6.068, 3.207, 17.952], [2.051, 4.878, 16.093], [10.42, 9.057, 13.639], [0.792, 8.961, 17.592], [9.053, 3.953, 13.034], [0.976, 1.372, 18.562], [6.876, 5.609, 13.679], [9.745, 6.567, 19.741], [1.158, 9.888, 14.002], [10.034, 2.798, 13.408], [5.715, 4.812, 15.91], [9.91, 9.579, 12.278], [8.277, 7.118, 17.773], [7.816, 9.392, 16.882], [5.101, 4.021, 17.062], [6.798, 2.966, 13.55], [1.117, 7.499, 17.231], [3.299, 10.116, 15.598], [8.723, 4.694, 18.343], [2.37, 3.426, 15.056], [3.84, 7.04, 16.016], [5.35, 6.518, 14.652], [1.569, 2.464, 21.275], [9.286, 9.164, 14.586], [0.185, 9.845, 16.534], [7.323, 8.372, 17.846], [8.551, 6.052, 18.998]]}, "structure_after_r2SCAN": {"cell_angstrom": [10.5, 10.5, 30.0], "elements": "O Si Si Si O O O Si O O O O O O O Si O O Si Si O O Si O O Si O O Si O Si O Si O Si O O O Si O O O O O Si Si O O O Si O O O O Si O O Si O O O O O Si O Si O Si Si Si O O O O O Hf O Hf O O Hf Hf Hf Hf Hf O O O Hf O O O O Hf O Hf O O O O O O O O O O O O O Hf O Hf Hf O Hf Hf O O O O Hf Hf O O O Hf O O Hf O Hf Hf Hf O O O Hf O O O O Hf O O O O O P P O O O O O P O O O O P O O O O Nb O Nb O O O P P", "tags": "1110101001101010110001001000111010000111111011110110101010000101001110101111211111112121212222212212122212221221222111112111222111222211221221211111111111111111111111111111", "positions_angstrom": [[10.525, 2.042, 12.085], [6.379, 8.426, 10.266], [2.839, 10.437, 14.006], [6.634, 8.382, 7.35], [4.599, 7.007, 12.841], [3.826, 2.789, 8.665], [7.496, 8.926, 11.31], [9.465, 2.589, 8.118], [0.504, 2.255, 7.654], [7.685, 0.75, 12.564], [0.908, 5.366, 9.523], [0.215, 10.23, 7.612], [4.905, 8.803, 10.834], [9.564, 5.928, 5.931], [3.808, 9.461, 13.182], [0.152, 10.073, 5.976], [9.805, 2.059, 14.428], [7.07, 4.365, 11.277], [8.408, 1.641, 5.682], [4.251, 2.934, 7.126], [5.741, 6.997, 7.352], [0.542, 7.651, 13.443], [5.97, 5.375, 7.273], [7.142, 5.053, 6.21], [6.447, 6.821, 10.25], [5.689, 0.572, 5.944], [8.088, 7.968, 6.807], [10.138, 7.206, 8.241], [10.258, 1.471, 10.59], [1.614, 5.675, 12.009], [7.169, 5.399, 10.04], [8.391, 1.663, 7.316], [3.576, 3.267, 10.167], [6.766, 9.087, 8.793], [2.854, 0.858, 5.989], [1.548, 0.157, 5.317], [4.211, 0.313, 5.274], [1.093, 0.899, 9.846], [10.156, 6.4, 9.609], [10.624, 9.222, 18.639], [3.574, 4.93, 10.239], [2.46, 8.067, 11.539], [1.986, 3.253, 10.667], [4.683, 4.481, 6.826], [1.158, 7.228, 11.962], [4.158, 2.226, 12.859], [5.302, 1.302, 13.506], [9.49, 2.596, 9.725], [3.076, 2.492, 6.064], [7.575, 4.373, 12.839], [10.495, 7.396, 10.856], [6.43, 4.784, 8.709], [8.748, 5.695, 9.871], [9.149, 4.119, 7.722], [3.988, 8.299, 12.084], [2.651, 0.53, 7.599], [2.816, 1.386, 13.259], [9.586, 7.378, 6.708], [9.504, 0.503, 5.283], [8.792, 3.213, 5.283], [6.974, 1.133, 5.093], [4.416, 2.425, 11.256], [6.045, 9.573, 6.438], [6.886, 1.481, 13.772], [5.433, 1.809, 6.98], [8.686, 4.574, 6.228], [1.031, 3.717, 13.695], [8.449, 10.104, 11.778], [1.966, 4.89, 10.638], [1.196, 0.878, 8.233], [9.189, 0.272, 10.537], [10.424, 8.464, 5.811], [9.028, 2.21, 17.27], [1.502, 10.578, 20.735], [4.951, 8.252, 21.104], [10.382, 8.934, 20.639], [10.342, 1.748, 22.949], [0.294, 1.75, 20.39], [6.884, 9.035, 19.202], [3.953, 7.981, 18.565], [9.216, 0.784, 16.005], [2.819, 6.434, 17.57], [8.21, 3.192, 18.684], [7.341, 10.226, 20.808], [6.842, 5.527, 24.337], [9.251, 3.036, 20.293], [5.093, 9.479, 24.702], [3.474, 2.855, 18.821], [5.093, 8.111, 23.231], [4.839, 2.946, 21.004], [3.337, 4.276, 22.752], [6.842, 6.994, 22.943], [10.345, 4.276, 22.754], [10.341, 5.525, 24.34], [3.34, 1.747, 22.946], [2.607, 1.592, 17.543], [5.089, 4.23, 24.702], [1.594, 9.475, 24.703], [8.469, 8.53, 21.186], [10.341, 6.995, 22.947], [4.589, 0.698, 17.71], [1.594, 4.229, 24.714], [1.591, 1.418, 24.764], [8.592, 1.422, 24.763], [3.913, 3.697, 13.524], [8.588, 6.673, 24.761], [6.849, 4.274, 22.754], [5.093, 1.42, 24.756], [4.572, 5.593, 20.653], [5.092, 2.861, 23.23], [6.849, 9.524, 22.748], [3.227, 4.143, 20.504], [1.591, 8.11, 23.229], [1.59, 6.672, 24.761], [8.592, 8.112, 23.229], [4.27, 9.276, 16.931], [4.728, 5.58, 17.844], [7.413, 0.899, 15.15], [1.721, 8.105, 21.07], [4.904, 10.703, 20.487], [10.342, 10.772, 24.334], [3.21, 9.512, 20.701], [6.261, 8.791, 16.903], [4.287, 3.679, 16.227], [3.343, 6.996, 22.947], [6.844, 10.776, 24.333], [10.344, 9.525, 22.747], [7.148, 1.543, 19.518], [5.189, 1.8, 19.395], [9.257, 10.772, 20.536], [1.591, 2.863, 23.238], [8.594, 2.865, 23.236], [3.341, 10.772, 24.333], [8.597, 4.23, 24.713], [2.283, 5.403, 19.039], [7.328, 6.306, 19.679], [3.341, 5.524, 24.338], [6.845, 1.746, 22.944], [1.923, 2.533, 15.915], [5.093, 6.672, 24.764], [8.595, 9.479, 24.704], [5.402, 6.945, 19.726], [3.341, 9.524, 22.746], [6.677, 8.284, 14.319], [2.482, 10.024, 18.198], [6.222, 3.592, 17.842], [2.299, 5.464, 15.814], [10.513, 9.077, 13.819], [1.152, 9.442, 17.573], [9.247, 4.057, 12.857], [1.01, 1.823, 18.604], [7.138, 5.743, 13.486], [9.822, 6.979, 19.627], [1.263, 9.974, 13.847], [10.262, 2.969, 13.318], [6.185, 5.295, 15.875], [9.74, 9.518, 12.571], [8.26, 7.534, 17.698], [8.392, 10.028, 17.393], [5.392, 4.518, 16.911], [7.043, 3.084, 13.618], [1.659, 8.129, 16.956], [3.259, 10.45, 15.556], [8.859, 5.129, 18.165], [2.607, 3.897, 14.955], [4.335, 7.563, 15.754], [5.734, 6.878, 14.439], [1.656, 3.003, 21.142], [9.659, 9.206, 15.015], [0.686, 10.51, 16.597], [7.478, 8.9, 17.766], [8.638, 6.444, 18.894]]}, "notes_on_the_results": {"note": "This is one small cell. Its step scatters from cell to cell by 0.6 to 1.2 V, depending on the layer, so only the mean of many is a prediction. A state's shares are as the DFT code divides it among the atoms, and another division would give other shares. In 30 of the 114 cells in the mean, cutting 3 bonds or fewer would part the two films. The other 84 have a mean shift of −0.62 ± 0.10 V."}, "run_times": ["melt and quench of 2 cells with the learned potential PET-MAD, 64 runs (172 atoms): 2,128 to 6,033 s each on 4 vCPUs (AMD EPYC, Intel Xeon).", "r²SCAN relaxation, 127 runs (172 atoms): 105 to 955 s each on 16 vCPUs (AMD EPYC, Intel Xeon).", "HSE06 single point, 3 runs (172 atoms): 422 to 523 s each on 16 vCPUs (AMD EPYC, Intel Xeon)."]}